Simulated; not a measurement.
{"material": "amorphous SiO₂/largely crystalline HfO₂ with an oxide layer of 50% Al and 50% B", "family": "dipole layers between amorphous silica and largely crystalline hafnia", "design": {"dopant": "Al", "codopant": "B", "share": 50}, "added_cations_1e14_per_cm2": {"Al": 3.63, "B": 3.63}, "method": "Learned potentials made this structure. NEP89 quenched the two films, and PET-MAD relaxed them, and then, with every mass set to 25 u, melted the middle of the stack at 5000 K, held it at 3200 K for 4.5 ps, cooled it to 1400 K in 9 ps and then to 100 K, and relaxed it. r²SCAN at 500 eV (PAW, Γ point, dipole correction) then relaxed it for up to 12 steps, towards 0.12 eV/Å. Atoms tagged 0 stayed where the potentials put them, and those tagged 2 moved as one body. The undoped stacks' and crystalline oxides' values were calculated beforehand in the DFT code, with the same PAW files. A threshold shift is the vacuum step of a blank, which is the same stack with a layer of HfO₂, less this stack's.", "check_against_measurements": "This method missed its check: for six elements, differences between mean shifts were 0.32 V off, where 0.25 was allowed and predicting no change gives 0.44. That supports a large change's direction, and not its size. The other quantities are unchecked. Measured with Al alone, in other stacks: +40 mV for each 10¹⁴/cm² (Suarez-Segovia et al., IEEE Electron Device Letters), and +0.12 V for 0.56 nm of its oxide (Zheng et al., IEEE Transactions on Electron Devices, 2022). No measured shift was compared for B.", "limits": "There is no silicon channel, gate metal or fixed charge, and the layer was put at the interface by hand. The potentials have no explicit long-range electrostatics. PET-MAD's energies favour large dipoles more than r²SCAN's do, so it probably exaggerates differences between layers. The slab's free faces can set its gap. The melt's height is fixed by an assumed volume for each oxide, which the added thickness mostly repeats.", "note": "This is one small glass. Its step scatters from glass to glass by 0.6 to 1.2 V, depending on the layer, so only the mean of many is a prediction. A state's shares are as the DFT code divides it among the atoms, and another division would give other shares.", "zero_of_the_shifts": "The blank only adds HfO₂ to HfO₂, which should shift nothing, yet its vacuum step lies 0.26 ± 0.05 V from that of the stack with no layer, for an unknown cause. So the zero of these shifts is unsure by about that much, and those from the blank were mostly more negative than the measured ones.", "threshold_shift_of_all_cells_V": {"mean": 0.003, "standard_error": 0.094, "cells": 128, "mean_from_the_stack_with_no_layer": 0.268}, "r2SCAN": {"vacuum_step_hafnia_less_silica_eV": -2.051, "slab_gap_eV": 4.12, "highest_filled_state_shares": {"O": 0.94, "Si": 0.0, "Hf": 0.02, "Al": 0.02, "B": 0.02}, "lowest_empty_state_shares": {"O": 0.4, "Si": 0.0, "Hf": 0.6, "Al": 0.0, "B": 0.0}, "threshold_shift_V": 0.669, "largest_force_left_eV_per_angstrom": 0.098, "dopants": {"Al": {"effective_coordination_number": 4.17, "oxygen_bond_angstrom": 1.789, "share_of_its_oxygens_on_Si": 0.13, "share_of_its_oxygens_on_Hf": 0.67}, "B": {"effective_coordination_number": 2.92, "oxygen_bond_angstrom": 1.371, "share_of_its_oxygens_on_Si": 0.0, "share_of_its_oxygens_on_Hf": 0.64}}, "Si_O_Si_bridges": 47, "oxygens_on_one_Si": 2, "O_O_bonds": 0}, "structure_from_the_learned_potentials": {"cell_angstrom": [10.5, 10.5, 29.0], "elements": "O O O O O O O O Si O Si O O O Si O Si O O Si O Si O O Si Si Si O O O Si O O O Si O Si O O O Si O O O O O O O O Si Si Si Si O Si O O O O Si O O Si O Si O Si O O O Si Si Hf O O Hf Hf O O O O Hf O O O O O Hf O Hf O O O O Hf O O Hf O Hf O Hf O O O O O O Hf O O O O Hf Hf Hf O Hf O O Hf O O O Hf O Hf O O O Hf Hf O O Hf O Hf O O O Hf O Hf O Al B B B O O Al Al O O O B O O O O O O Al O", "tags": "00101010110110110010100000011110010101010110100010100010111100111010101121212222121221211112112121121212221122221211212211212212212211211112121111111111111111111111", "positions_angstrom": [[5.346, 7.885, 5.738], [6.791, 5.822, 6.139], [6.396, 10.343, 10.513], [0.037, 2.566, 6.954], [6.693, 6.417, 12.829], [3.437, 4.273, 8.373], [8.865, 5.18, 12.454], [1.665, 0.792, 5.986], [3.67, 8.998, 11.411], [7.269, 2.16, 10.505], [1.586, 2.216, 6.748], [7.369, 5.128, 10.299], [0.397, 9.091, 10.826], [2.336, 8.826, 7.485], [7.56, 0.719, 9.79], [1.756, 3.458, 10.16], [7.77, 0.373, 6.587], [4.191, 5.452, 6.115], [6.644, 3.799, 12.448], [1.474, 7.513, 7.961], [5.259, 1.615, 12.339], [8.383, 5.905, 6.408], [7.542, 0.557, 8.183], [5.347, 9.317, 7.935], [9.937, 8.491, 6.198], [5.214, 8.133, 9.049], [2.143, 9.734, 6.124], [0.468, 3.82, 12.291], [5.043, 8.837, 12.254], [3.905, 8.47, 9.899], [10.241, 10.491, 11.279], [5.153, 6.782, 8.134], [8.458, 3.424, 8.274], [2.707, 2.368, 12.343], [2.932, 2.97, 9.188], [3.301, 0.058, 11.382], [5.375, 6.476, 6.537], [7.593, 9.185, 12.557], [8.534, 5.994, 8.034], [2.476, 8.079, 11.959], [9.028, 3.075, 6.776], [7.7, 1.354, 13.012], [9.894, 4.831, 10.022], [8.937, 9.77, 6.288], [0.482, 6.491, 11.781], [9.098, 7.178, 5.662], [3.725, 9.862, 5.683], [1.899, 6.135, 7.181], [8.994, 0.171, 10.272], [8.52, 4.809, 9.144], [6.449, 8.991, 11.432], [2.922, 4.879, 6.942], [5.168, 9.394, 6.306], [10.449, 7.977, 7.653], [8.331, 10.406, 13.417], [0.84, 8.941, 5.419], [6.415, 7.923, 10.173], [0.638, 1.321, 11.133], [9.847, 10.388, 12.846], [1.346, 2.712, 11.539], [6.382, 10.398, 5.873], [2.355, 1.893, 8.135], [1.202, 7.705, 11.018], [4.071, 2.248, 10.082], [6.733, 2.242, 12.064], [8.192, 1.866, 6.079], [3.872, 1.558, 11.556], [2.261, 3.598, 6.151], [1.59, 7.192, 9.532], [8.988, 4.465, 5.924], [10.207, 5.085, 11.602], [7.321, 5.201, 11.969], [3.962, 2.373, 23.155], [3.588, 7.649, 15.17], [2.672, 4.126, 23.525], [5.538, 7.463, 18.318], [1.296, 4.125, 22.056], [0.174, 9.375, 21.759], [7.954, 5.868, 21.565], [7.948, 9.37, 21.564], [9.307, 0.548, 19.666], [3.958, 9.373, 23.156], [1.831, 2.786, 17.73], [5.427, 5.874, 21.758], [5.112, 7.623, 23.576], [4.057, 4.11, 19.806], [2.7, 9.373, 21.573], [5.533, 4.157, 18.363], [6.777, 5.824, 17.992], [0.227, 4.139, 18.288], [0.789, 4.128, 16.17], [7.918, 7.622, 23.517], [6.168, 8.519, 15.144], [9.333, 7.571, 19.612], [1.295, 7.626, 22.057], [1.557, 5.95, 17.877], [2.667, 0.623, 23.527], [0.299, 0.491, 18.111], [0.965, 0.653, 16.252], [3.964, 5.873, 23.153], [1.534, 7.542, 19.908], [6.547, 4.125, 22.05], [7.112, 8.796, 17.718], [10.359, 7.626, 23.581], [5.114, 4.124, 23.578], [2.67, 7.626, 23.529], [5.805, 0.236, 16.607], [9.612, 9.361, 17.828], [9.207, 9.373, 23.148], [2.704, 5.877, 21.572], [0.176, 2.376, 21.759], [5.423, 9.376, 21.76], [1.509, 4.156, 19.879], [9.208, 2.374, 23.149], [3.05, 9.354, 19.422], [4.324, 9.363, 15.71], [5.11, 0.625, 23.58], [3.04, 2.346, 19.395], [7.917, 0.626, 23.513], [10.357, 0.624, 23.577], [0.311, 7.703, 18.232], [6.79, 7.617, 19.943], [7.92, 4.127, 23.526], [6.776, 0.56, 19.651], [6.54, 0.625, 22.048], [7.95, 2.382, 21.565], [8.168, 9.361, 19.397], [0.179, 5.876, 21.764], [10.361, 4.123, 23.579], [4.153, 0.553, 19.297], [1.293, 0.625, 22.055], [9.208, 5.872, 23.151], [9.798, 2.36, 18.02], [0.096, 6.919, 15.957], [6.542, 7.625, 22.047], [4.108, 7.611, 19.806], [2.932, 5.873, 19.492], [4.443, 2.498, 17.893], [8.211, 6.551, 15.498], [2.702, 2.371, 21.573], [8.128, 5.884, 19.459], [5.424, 2.376, 21.76], [8.248, 2.312, 19.437], [6.77, 4.165, 19.969], [7.143, 9.638, 16.131], [3.998, 6.322, 15.232], [1.689, 3.08, 16.351], [2.068, 1.002, 15.541], [2.982, 5.417, 15.335], [2.286, 2.376, 15.39], [5.633, 1.114, 18.176], [6.666, 6.834, 14.567], [9.393, 5.859, 17.598], [6.89, 2.519, 17.991], [1.605, 0.732, 19.762], [9.294, 6.419, 16.24], [1.605, 9.262, 18.046], [9.262, 4.205, 19.659], [4.304, 5.825, 17.983], [5.306, 5.965, 15.253], [8.311, 10.196, 15.0], [4.197, 8.871, 17.639], [1.484, 5.78, 16.034], [2.993, 0.138, 15.067]]}, "structure_after_r2SCAN": {"cell_angstrom": [10.5, 10.5, 29.0], "elements": "O O O O O O O O Si O Si O O O Si O Si O O Si O Si O O Si Si Si O O O Si O O O Si O Si O O O Si O O O O O O O O Si Si Si Si O Si O O O O Si O O Si O Si O Si O O O Si Si Hf O O Hf Hf O O O O Hf O O O O O Hf O Hf O O O O Hf O O Hf O Hf O Hf O O O O O O Hf O O O O Hf Hf Hf O Hf O O Hf O O O Hf O Hf O O O Hf Hf O O Hf O Hf O O O Hf O Hf O Al B B B O O Al Al O O O B O O O O O O Al O", "tags": "00101010110110110010100000011110010101010110100010100010111100111010101121212222121221211112112121121212221122221211212211212212212211211112121111111111111111111111", "positions_angstrom": [[5.346, 7.885, 5.738], [6.791, 5.822, 6.139], [6.411, 10.274, 10.494], [0.037, 2.566, 6.954], [6.315, 6.16, 12.518], [3.437, 4.273, 8.373], [8.778, 5.367, 12.36], [1.665, 0.792, 5.986], [3.65, 9.079, 11.369], [7.263, 2.082, 10.52], [1.586, 2.216, 6.748], [7.302, 4.97, 10.216], [0.502, 9.214, 10.835], [2.336, 8.826, 7.485], [7.576, 0.664, 9.787], [1.706, 3.397, 10.142], [7.77, 0.373, 6.587], [4.191, 5.452, 6.115], [6.871, 3.631, 12.524], [1.474, 7.513, 7.961], [5.227, 1.626, 12.343], [8.383, 5.905, 6.408], [7.542, 0.557, 8.183], [5.347, 9.317, 7.935], [9.937, 8.491, 6.198], [5.214, 8.133, 9.049], [2.143, 9.734, 6.124], [0.464, 3.981, 12.299], [5.013, 8.9, 12.23], [3.91, 8.544, 9.874], [10.216, 10.51, 11.378], [5.153, 6.782, 8.134], [8.458, 3.424, 8.274], [2.714, 2.48, 12.334], [2.932, 2.97, 9.188], [3.246, 0.129, 11.377], [5.375, 6.476, 6.537], [7.61, 8.936, 12.447], [8.534, 5.994, 8.034], [2.511, 8.109, 11.944], [9.028, 3.075, 6.776], [7.622, 1.097, 13.007], [9.886, 4.897, 10.021], [8.937, 9.77, 6.288], [0.435, 6.616, 11.782], [9.098, 7.178, 5.662], [3.725, 9.862, 5.683], [1.899, 6.135, 7.181], [9.006, 0.147, 10.318], [8.52, 4.809, 9.144], [6.418, 8.91, 11.387], [2.922, 4.879, 6.942], [5.168, 9.394, 6.306], [10.449, 7.977, 7.653], [8.226, 10.137, 13.394], [0.84, 8.941, 5.419], [6.39, 7.845, 10.154], [0.496, 1.419, 11.402], [9.776, 10.204, 12.921], [1.309, 2.798, 11.595], [6.382, 10.398, 5.873], [2.355, 1.893, 8.135], [1.219, 7.782, 11.014], [4.087, 2.29, 10.085], [6.753, 2.098, 12.08], [8.192, 1.866, 6.079], [3.844, 1.622, 11.555], [2.261, 3.598, 6.151], [1.59, 7.229, 9.54], [8.988, 4.465, 5.924], [10.168, 5.215, 11.588], [7.264, 5.063, 11.85], [3.362, 1.61, 22.593], [3.088, 6.939, 14.683], [2.074, 3.363, 22.963], [4.964, 6.727, 17.768], [0.697, 3.362, 21.494], [-0.425, 8.612, 21.197], [7.355, 5.105, 21.003], [7.349, 8.607, 21.002], [8.72, -0.202, 19.118], [3.359, 8.61, 22.594], [1.239, 2.02, 17.124], [4.828, 5.111, 21.196], [4.513, 6.86, 23.015], [3.482, 3.363, 19.248], [2.101, 8.61, 21.011], [4.951, 3.415, 17.796], [6.213, 5.084, 17.439], [-0.358, 3.374, 17.734], [0.19, 3.404, 15.604], [7.319, 6.858, 22.955], [5.669, 7.874, 14.767], [8.766, 6.794, 19.085], [0.696, 6.863, 21.495], [1.013, 5.182, 17.326], [2.068, -0.14, 22.965], [-0.294, -0.277, 17.556], [0.323, -0.16, 15.692], [3.365, 5.11, 22.591], [0.968, 6.778, 19.358], [5.948, 3.361, 21.488], [6.515, 8.127, 17.258], [9.76, 6.862, 23.019], [4.515, 3.36, 23.016], [2.071, 6.863, 22.967], [5.183, -0.442, 16.107], [9.048, 8.574, 17.328], [8.608, 8.61, 22.586], [2.105, 5.114, 21.01], [-0.423, 1.612, 21.197], [4.824, 8.612, 21.198], [0.934, 3.372, 19.311], [8.61, 1.611, 22.587], [2.483, 8.607, 18.864], [3.767, 8.684, 15.184], [4.511, -0.139, 23.018], [2.433, 1.615, 18.828], [7.318, -0.137, 22.951], [9.758, -0.139, 23.015], [-0.246, 6.945, 17.701], [6.21, 6.842, 19.395], [7.321, 3.363, 22.964], [6.185, -0.168, 19.141], [5.941, -0.138, 21.486], [7.351, 1.619, 21.003], [7.614, 8.593, 18.885], [-0.42, 5.113, 21.202], [9.762, 3.359, 23.017], [3.565, -0.179, 18.778], [0.694, -0.138, 21.493], [8.609, 5.109, 22.589], [9.215, 1.602, 17.474], [-0.447, 6.188, 15.46], [5.944, 6.862, 21.485], [3.542, 6.861, 19.258], [2.369, 5.123, 18.934], [3.847, 1.759, 17.353], [7.65, 5.885, 15.107], [2.103, 1.608, 21.012], [7.552, 5.123, 18.909], [4.825, 1.612, 21.198], [7.668, 1.563, 18.884], [6.184, 3.414, 19.404], [6.585, 9.034, 15.722], [3.468, 5.607, 14.736], [1.046, 2.318, 15.754], [1.399, 0.212, 14.959], [2.442, 4.709, 14.8], [1.54, 1.59, 14.758], [5.035, 0.389, 17.687], [6.131, 6.228, 14.247], [8.856, 5.087, 17.09], [6.305, 1.767, 17.455], [1.015, -0.01, 19.199], [8.761, 5.695, 15.764], [1.038, 8.505, 17.502], [8.691, 3.444, 19.119], [3.733, 5.09, 17.435], [4.783, 5.258, 14.798], [7.914, 9.772, 14.922], [3.631, 8.15, 17.111], [0.929, 5.03, 15.489], [2.377, -0.611, 14.529]]}, "run_times": ["melt and quench of 2 cells with the learned potential PET-MAD, 64 runs (164 atoms): 2,103 to 6,297 s each on 4 vCPUs (AMD EPYC, Intel Xeon).", "r²SCAN relaxation, 128 runs (164 atoms): 118 to 925 s each on 16 vCPUs (AMD EPYC, Intel Xeon).", "HSE06 single point, 4 runs (164 atoms): 369 to 558 s each on 16 vCPUs (AMD EPYC)."]}